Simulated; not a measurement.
{"formula": "CsPu2Cl8", "space_group": "P4/mmm", "property": "band gap", "method": {"name": "HSE06, without phonons or spin–orbit coupling", "program": "The DFT code, with its own PAW data", "known_error": "We have no test on such magnets, and in our tests on four magnetic dioxides of actinides HSE06 missed the measured gap by 0.3 eV on average."}, "notes": ["HSE06 with spin–orbit coupling isn't set up here for magnets.", "Spin–orbit coupling, which is left out, splits a partly filled f shell, and may change this gap markedly.", "The remaining notes are on the crystal's structure and ground state.", "A partly filled 5f shell has several states in r²SCAN, and a calculation can end in one that is up to 0.1 eV per atom above the lowest, with another gap and another ranking of the magnetic orders.", "r²SCAN+rVV10 can give a metal moments that are too large, or that the real one lacks, and can choose the wrong order."], "caution": "The crystal's structure or ground state is in some doubt; see the notes after the results.", "structure": {"cell": {"a": 6.533, "c": 8.315}, "sites": [["Cs", "1a", 0, 0, 0], ["Pu", "2e", 0, 0.5, 0.5], ["Cl", "8r", 0.2508, 0.2508, 0.31]], "relaxed_in": "r²SCAN+rVV10", "starting_structure": "a calculated one from the Alexandria database"}, "values": {"band_gap_eV": 0.78, "gap_type": null, "least_direct_gap_eV": null, "band_gap_with_spin_orbit_eV": null}, "ground_state": {"method": "r²SCAN+rVV10", "program": "dft", "energy_above_hull_meV_per_atom": 89, "band_gap_eV": null, "band_gap_with_spin_orbit_eV": null, "magnetic_order": "ferromagnetic", "kind_of_order_is_decided_in_this_method": false}, "notes_on_the_results": {"notes": ["By itself the majority spin has a gap of 0.78 eV, and the minority spin one of 3.21.", "The band edges were sought over the whole zone, but the least direct gap wasn't.", "HSE06's state is the lowest that the DFT code found in a search among other orbitals, spin states and valences, in the ground state's cell and magnetic order.", "It lies 14 meV per atom below the state that HSE06 reaches without a search, which has no gap.", "Atoms of Pu whose moments are alike in size in r²SCAN+rVV10, at about 4.41 μB, have from 4.22 to 4.85 μB in it.", "Its electrons have less symmetry than the structure, which wasn't relaxed in that state.", "A distortion would probably widen the gap.", "The search can miss a lower state, and doesn't try orders of the charges or orbitals that need a larger cell.", "The gap is from a k-mesh of 54 points, and changes by under 1% on one of 128.", "The structure was relaxed as a metal's, since r²SCAN+rVV10 leaves it no gap.", "The remaining notes are on the crystal's structure and ground state.", "The ground state's moments on plutonium are the spins alone, without the orbital moments that spin–orbit coupling brings. The real moments on plutonium, and their order, may be quite different, or they may vanish.", "The magnetic order is undecided, since the lowest states are too close to rank with confidence.", "The magnetic order is in doubt, since the runs that ranked the orders may have filled the orbitals differently."]}, "run_times": {"this_property": ["HSE06 single point (11 atoms, 54 k-points, spin-polarised): 32 s on 16 vCPUs (Intel Xeon).", "HSE06 search for a lower state of the electrons (11 atoms, 54 k-points, spin-polarised): 20 min on 16 vCPUs (Intel Xeon).", "HSE06 single point with a search for the band edges (11 atoms, 54 k-points, spin-polarised): 49 s on 16 vCPUs (Intel Xeon).", "HSE06 single point with a search for the band edges, on a denser k-mesh (11 atoms, 128 k-points, spin-polarised): 90 s on 16 vCPUs (Intel Xeon).", "Together these used 6.0 vCPU-hours."]}}